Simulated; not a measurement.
{"formula": "Fe5Co", "space_group": "P-3m1", "property": "magnetic moments under pressure", "method": {"name": "r²SCAN, from cells of slightly less and more volume with the shape and atoms relaxed, at 0 K", "program": "dft", "known_error": "In our tests of r²SCAN on three strongly magnetic metals, the net moment's fall with pressure was within 12% of the measured one in two of them, but three times too small in YFe₂, and in 29 crystals whose d ln m/d ln V was 1 or more, another meta-GGA found no magnetic order in half, and typically differed by a factor of two in the rest."}, "notes": ["The remaining notes are on the crystal's structure and ground state.", "r²SCAN puts the magnetic metals Cr, Fe and Co too low in energy beside many of their compounds, so one that has been made can seem unstable, most of all where that element is among its competing phases.", "r²SCAN can give a metal moments that are too large, or that the real one lacks, and can choose the wrong order."], "caution": "Some of these results are doubtful; see the notes after them.", "structure": {"cell": {"a": 4.032, "c": 4.921}, "sites": [["Fe", "1a", 0, 0, 0], ["Fe", "2d", "1/3", "2/3", 0.1607], ["Fe", "2d", "1/3", "2/3", 0.6619], ["Co", "1b", 0, 0, 0.5]], "relaxed_in": "r²SCAN", "starting_structure": "a calculated one from the Alexandria database"}, "values": {"log_moment_slope_with_log_volume": 0.63, "hydrostatic_bulk_modulus_GPa": 173}, "ground_state": {"method": "r²SCAN", "program": "dft", "energy_above_hull_meV_per_atom": 12, "magnetic_order": "ferromagnetic"}, "notes_on_the_results": {"notes": ["With 2% less and more volume (steps of 0.02 in ln V), and the shape and atoms relaxed, in the same magnetic order, the pressure changes by +3.48 and −3.42 GPa, which is a bulk modulus of 173 GPa. Each 1% of volume changes a by 0.35% and c by 0.31%.", "The integral of the spin density's size, which is 2.82 μB per atom, changes by −1.40% when squeezed and by +1.14% when stretched, so d ln m/d ln V is 0.63. The net moment changes by −0.209 and +0.149 μB per formula unit.", "Its elastic constants didn't settle whether the structure is mechanically stable, and these results are for it with its symmetry kept.", "The remaining notes are on the crystal's structure and ground state.", "Another structure of this formula, one from Alexandria in space group Cmmm, lies 7 meV per atom below the crystal."]}, "run_times": {"this_property": ["r²SCAN relaxation in a fixed cell, 7 runs (6 atoms, 1,152 k-points, spin-polarised): from 9 s (1 step) to 14 s (2 steps) on 16 vCPUs (AMD EPYC), summing to 82 s."]}}